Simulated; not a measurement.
{"formula": "Cs2NiRh2Se4", "space_group": "Fmmm", "property": "magnetic ground state among collinear orders", "method": {"name": "r²SCAN+rVV10", "program": "dft", "known_error": "On insulators without a U in our tests, it told rightly whether a magnet has a net moment or is an antiferromagnet in 124 of 135, missed measured ordered moments by 0.4 μB on average, and gave an order to 9 of 22 that really have none. Its competing phases and elements may have used any of our builds. Put on one zero, their energies agreed within 0.13 meV per atom in nine of ten, but about one magnetic run in fifty ended in another state."}, "notes": ["The moments are spins alone, and a site's is that within a sphere whose radius is about 0.4 of its atom's shortest bond.", "Without a U, the gap in r²SCAN+rVV10 of a compound with moments on an open d shell can be several times too narrow."], "caution": "Some of these results are doubtful; see the notes after them.", "structure": {"cell": {"a": 6.275, "b": 10.574, "c": 14.701}, "sites": [["Cs", "8i", 0, 0, 0.3424], ["Ni", "4a", 0, 0, 0], ["Rh", "8e", 0.25, 0.25, 0], ["Se", "16m", 0, 0.1595, 0.1096]], "relaxed_in": "r²SCAN+rVV10", "starting_structure": "a calculated one from the Open Quantum Materials Database"}, "values": {"magnetic_order": "antiferromagnetic", "kind_of_order_is_decided_in_this_method": true, "net_moment_μB_per_formula_unit": 0.0, "site_moments_μB": {"Rh": [0.65, -0.65], "Se": [0.06, -0.06]}, "list_of_orders": [{"order": "the ground state's order (spins opposed in none of the Rh–Rh pairs at 3.14 Å, all at 5.29 Å and all at 7.35 Å)", "energy_meV_per_magnetic_atom": -4.1}, {"order": "spins opposed in none of the Rh–Rh pairs at 3.14 Å, all at 5.29 Å and none at 7.35 Å", "energy_meV_per_magnetic_atom": -3.4}, {"order": "spins opposed in none of the Rh–Rh pairs at 3.14 Å, none at 5.29 Å and all at 7.35 Å", "energy_meV_per_magnetic_atom": -0.6}, {"order": "parallel spins", "energy_meV_per_magnetic_atom": 0}, {"order": "spins opposed in all of the Rh–Rh pairs at 3.14 Å, all at 5.29 Å and all at 7.35 Å (0.4 μB on Rh)", "energy_meV_per_magnetic_atom": 71}]}, "ground_state": {"method": "r²SCAN+rVV10", "program": "dft", "energy_above_hull_meV_per_atom": 17}, "notes_on_the_results": {"notes": ["By their coarse meshes of k-points, the list's energies can be several meV off.", "Spins are parallel out to 3.14 Å, and opposed in all of the Rh–Rh pairs at 5.29 Å and in all at 6.15 Å. The spins form alternating (011) layers, 4.3 Å apart.", "This is the lowest state found from 12 collinear starts. The list's distances and energies, per Rh, are from rougher runs with fewer k-points, on the structure relaxed from parallel spins. With the full k-points, and relaxed only where that promised a gain, this state lies 4.0 meV per Rh below parallel spins. Relaxing this order promised next to no gain, so its structure is the one to which the parallel start relaxed. The list leaves out further states, from +32 up.", "The ground state leaves out spin–orbit coupling, which is strong on Rh, and can change or remove the moments, and with them the order and any gap."]}}